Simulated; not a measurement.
{"formula": "CaH4P2O8", "space_group": "P-1", "property": "spin–orbit splittings at the band edges", "method": {"name": "r²SCAN with spin–orbit coupling", "program": "dft", "known_error": "In our tests on 11 semiconductors with no atom heavier than tellurium, r²SCAN's split-off energies were typically 5% under the measured ones (in Carrier and Wei, arXiv:cond-mat/0403409), while its gaps are usually too narrow, and its spin splittings have had only one test against measurement (Sakano et al., arXiv:1205.3005)."}, "notes": ["The bands, and so the gap, were made self-consistent with spin–orbit coupling, with no atom moved.", "The crystal has an inversion, which with time reversal keeps every level twofold, so no band's spins are split.", "Coordinates of k are in the reciprocal axes of the conventional cell.", "The remaining notes are on the crystal's structure and ground state.", "The gap in r²SCAN is typically 20 to 30% too narrow, by our tests."], "caution": "The crystal's structure or ground state is in some doubt; see the notes after the results.", "structure": {"cell": {"a": 5.539, "b": 8.034, "c": 8.008, "alpha": 102.4, "beta": 105.17, "gamma": 100.3}, "sites": [["Ca", "2i", 0.1976, 0.8483, 0.4728], ["H", "1a", 0, 0, 0], ["H", "1e", 0.5, 0.5, 0], ["H", "2i", 0.0979, 0.6847, 0.7991], ["H", "2i", 0.1406, 0.5342, 0.1856], ["H", "2i", 0.4564, 0.1625, 0.0477], ["P", "2i", 0.2261, 0.2057, 0.2842], ["P", "2i", 0.4298, 0.7418, 0.1597], ["O", "2i", 0.0718, 0.0809, 0.36], ["O", "2i", 0.0822, 0.3651, 0.2798], ["O", "2i", 0.1921, 0.1157, 0.0848], ["O", "2i", 0.151, 0.6515, 0.1627], ["O", "2i", 0.4128, 0.3945, 0.8518], ["O", "2i", 0.3758, 0.7966, 0.9789], ["O", "2i", 0.5051, 0.2833, 0.3886], ["O", "2i", 0.4712, 0.1013, 0.6792]], "relaxed_in": "r²SCAN", "starting_structure": "a calculated one from the Materials Project"}, "values": {"r²SCAN_gap_without_the_coupling_eV": 5.9, "r²SCAN_gap_with_the_coupling_eV": 5.9, "valence_top_at": "zone-boundary point k = (0, 0.5, 0)", "conduction_bottom_at": "Γ", "valence_spin_splitting_meV": 0, "valence_spin_splitting_coefficient_α_eV_Å": 0, "conduction_spin_splitting_meV": 0, "conduction_spin_splitting_coefficient_α_eV_Å": 0}, "ground_state": {"method": "r²SCAN", "program": "dft", "energy_above_hull_meV_per_atom": 63, "magnetic_order": "none"}, "notes_on_the_results": {"notes": ["Without the coupling, neither edge is a threefold level that lies clear of the other bands, so no split-off energy is given.", "The remaining notes are on the crystal's structure and ground state.", "The crystal's relaxation moved far from the starting structure.", "The crystal lies 63 meV per atom above another structure of this formula, one from the Materials Project in space group P-1 too but with its atoms arranged differently."]}, "run_times": {"this_property": ["r²SCAN+SOC single point with band energies (30 atoms, 36 k-points, with a search for the band edges over many further k-points): 22 s on 16 vCPUs (AMD EPYC)."]}}